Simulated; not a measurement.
{"formula": "Sc3Al", "space_group": "Immm", "property": "plasma frequency and Fermi velocity", "method": {"name": "r²SCAN", "program": "The DFT code and BoltzTraP2 26.3.1", "known_error": "In our tests on 28 metals, its plasma frequencies missed the measured ones by 13% in the median and were mostly too high, most of all in the magnets Fe and FeSn, at 1.7 and 2.6 times the measured."}, "notes": ["BoltzTraP2 interpolated the bands from 408 irreducible k-points. The sums over the Fermi surface are at 300 K, without spin–orbit coupling. The plasma frequency is Drude's, unscreened. All electrons are taken to have one mean free path λ, which isn't calculated. Correlations that make electrons heavier are left out."], "caution": "The crystal's structure or ground state is in some doubt; see the notes after the results.", "values": {"plasma_frequency_eV": 3.2, "rms_fermi_velocity_1e5_m_per_s": 3.18, "resistivity_times_mean_free_path_1e-16_ohm_m2": 16.1, "lowest_plasma_frequency_eV": 2.9, "highest_plasma_frequency_eV": 3.35, "resistivity_times_mean_free_path_along_best_axis_1e-16_ohm_m2": 14.7, "resistivity_times_mean_free_path_along_worst_axis_1e-16_ohm_m2": 18.6}, "structure": {"cell": {"a": 3.532, "b": 4.847, "c": 10.302}, "sites": [["Sc", "2a", 0, 0, 0], ["Sc", "4j", 0.5, 0, 0.2763], ["Al", "2c", 0.5, 0.5, 0]], "relaxed_in": "r²SCAN", "starting_structure": "a calculated one from the Alexandria database"}, "ground_state": {"method": "r²SCAN", "program": "dft", "energy_above_hull_meV_per_atom": 48, "magnetic_order": "none"}, "notes_on_the_results": {"notes": ["The plasma frequency is 3.35 eV along b, 3.32 along a and 2.90 along c, with a root mean square of 3.20. On their own k-mesh, these sums have 0.85 states per eV and atom at the Fermi level.", "The resistivity times λ is 14.7 × 10⁻¹⁶ Ω m² along b, 15.5 along a and 18.6 along c, with a harmonic mean of 16.1.", "The remaining notes are on the crystal's structure and ground state.", "The crystal lies 48 meV per atom above another structure of this formula, one from the Materials Project in space group P6_3/mmc."]}, "run_times": {"this_property": ["r²SCAN single point with band energies, 3 runs (4 atoms, 480 k-points): from 18 s (bands at 320 k-points) to 24 s (bands at 408 k-points) on 4 vCPUs (Intel Xeon), summing to 63 s.", "BoltzTraP2, band interpolation and Boltzmann transport, 2 runs (4 atoms, 4 bands): 3 s (162 irreducible k-points) and 5 s (408 irreducible k-points) on 4 vCPUs (Intel Xeon).", "Together these used 4.7 vCPU-minutes."]}}